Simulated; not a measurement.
{"material": "PtGe on ZnO(0001)", "family": "contacts to zinc oxide and gallium oxide", "design": {"semiconductor": "ZnO", "face": "(0001)", "contact": "PtGe"}, "name": "PtGe on ZnO(0001)", "semiconductor": "ZnO", "semiconductor_face": "(0001)", "contact": "PtGe", "contact_structure": "MnP type", "contact_space_group": "Pnma", "spin": "none, so any magnetic order is left out", "terminating_element": null, "segregated_element": null, "method": "Periodic cells of alternating semiconductor and contact, each with two interfaces and its own orientation of the contact, which takes the strain. The learned potential PET-MAD chose each cell's endings and arrangement. Our DFT code then relaxed all but the semiconductor's middle in r²SCAN (PAW, 480 eV). A barrier joins r²SCAN's Fermi level to the bulk's HSE06 band edges through the electrostatic potential in that middle, with spin–orbit coupling in the valence edge. It is the named face's, and the interface energy is the mean of that face's and the opposite one's. The interface energy is against the bulk semiconductor and the strained contact, whose strain energy is the learned potential's, at the chemical potentials given, which are in the middle of any range that is left free, and against the pure element for any added atoms. That with no reservoir has each cell at the potentials that favour it least, of those that the two crystals allow. A relaxation has settled once its forces are under 0.12 eV/Å and the next step promises under 0.03 eV, or once they are under 0.35 eV/Å and two steps have gained under 0.03 eV.", "check_against_measurements": {"summary": "This method failed its comparison with measurements on such contacts. Against published electron barriers of 28 contacts on ZnO and β-Ga₂O₃, it was 0.57 eV off (root mean square), and 0.28 eV too low on average. The difference between two contacts was 0.75 eV off, which is worse than the 0.25 eV of predicting none, as it makes barriers vary with the metal far more than measured ones do. Compounds and interface energies are unchecked. That comparison came before the search was made to favour stoichiometric faces, and a rerun of most of its cases was still worse than predicting none. The calculated gaps of ZnO and β-Ga₂O₃ are only 2.50 and 4.19 eV, against a measured 3.35 (as quoted in Allen's thesis, University of Canterbury, 2008) and 4.88 (as quoted by Mock et al., Physical Review B 96, 245205, 2017), so hole barriers are probably too low. So these values are this method's, and aren't known to be a real contact's.", "properties": {}}, "notes": ["on this polar face the barrier is rough, as the potential's slope in the semiconductor's middle is followed in a straight line to the face", "every interface is clean and at 0 K; the search lets the outer 3 to 4 Å of each crystal mix, which for a reactive metal can take up most or all of the contact, as that may be only 11 Å thick", "the search is short and can miss the lowest arrangement, and the barriers have no image lowering or band bending", "the k-mesh is shifted to leave out the zone's centre, so states at a band's very edge aren't sampled; a negative barrier means that the Fermi level lies in the band, and its size is rough", "VASP supplied the band edges' small steps from the k-mesh to the true extrema, and the spin–orbit shift", "in choosing the cells, any more or less O than a stoichiometric face has was priced at whichever end of the semiconductor's range of chemical potentials favours it least", "the search could add or remove outer atoms, so the element that meets the contact needn't be the one that usually ends this face"], "caution": "Some of these results are doubtful; see the notes after them.", "electron_barrier_eV": 0.27, "hole_barrier_eV": 2.23, "hse06_band_gap_eV": 2.5, "interface_energy_J_per_m2": 1.21, "interface_energy_with_no_reservoir_J_per_m2": 1.23, "values_are": "means over the cells", "cells_without_a_result": 0, "barrier_standard_error_eV": 0.19, "barrier_standard_error_is": "from the 0.27 eV by which such a contact's cells usually scatter", "chemical_potentials_against_the_elements_eV": {"Zn": -1.64, "O": -1.64, "Pt": -0.47, "Ge": -0.47}, "cells": [{"contact_face": "(010)", "contact_strains_percent": [5.8, -2.8], "area_angstrom2": 36.3, "formula": "Ge14O36Pt14Zn36", "electron_barrier_eV": 0.37, "hole_barrier_eV": 2.13, "interface_energy_J_per_m2": 1.0, "rough_electron_barrier_at_the_opposite_face_eV": -0.15, "k_mesh": [6, 4, 1], "largest_force_eV_per_angstrom": 0.031, "relaxation_settled": true, "thickest_mixed_layer_angstrom": 0.0, "contact_atoms": 28, "contact_atoms_over_3.6_angstrom_from_the_semiconductors": 20, "structure_from_the_learned_potential": {"lattice_angstrom": [[0.0, 5.61, 0.0], [-6.478, 0.0, 0.0], [1.627, -0.908, 36.974]], "species": ["Ge", "Ge", "Pt", "Pt", "Pt", "Pt", "Ge", "Ge", "O", "O", "O", "O", "Zn", "Zn", "Zn", "Zn", "O", "O", "O", "O", "Zn", "Zn", "Zn", "Zn", "O", "O", "O", "O", "Zn", "Zn", "Zn", "Zn", "O", "O", "O", "O", "Zn", "Zn", "Zn", "Zn", "O", "O", "O", "O", "Zn", "Zn", "Zn", "Zn", "O", "O", "O", "O", "Zn", "Zn", "Zn", "Zn", "O", "O", "O", "O", "Zn", "Zn", "Zn", "Zn", "O", "O", "O", "O", "Zn", "Zn", "Zn", "Zn", "O", "O", "O", "O", "Zn", "Zn", "Zn", "Zn", "Ge", "Ge", "Pt", "Pt", "Pt", "Pt", "Ge", "Ge", "Pt", "Pt", "Ge", "Ge", "Pt", "Ge", "Ge", "Pt", "Pt", "Pt", "Ge", "Ge"], "cartesian_positions_angstrom": [[-5.131, 3.661, -14.606], [-2.957, 0.857, -14.607], [-1.019, 4.738, -14.384], [-0.595, 1.933, -14.38], [-3.82, 4.844, -12.916], [-4.271, 2.039, -12.913], [-6.046, 0.26, -12.699], [-2.044, 3.066, -12.699], [0.002, 0.057, -10.868], [-1.614, 2.862, -10.868], [-4.902, 2.782, -10.649], [-3.189, 5.588, -10.647], [-4.804, 4.638, -10.143], [-3.286, 1.834, -10.143], [-0.03, 1.918, -10.091], [-1.584, 4.723, -10.09], [-0.027, 1.861, -8.151], [-1.588, 4.666, -8.15], [-4.866, 4.683, -8.168], [-3.226, 1.879, -8.167], [-3.235, 5.611, -7.532], [-4.859, 2.806, -7.531], [-6.461, 5.608, -7.479], [-1.633, 2.803, -7.479], [-3.237, -0.0, -5.56], [-4.859, 2.805, -5.56], [0.004, 0.003, -5.526], [-1.622, 2.808, -5.525], [-4.85, 4.67, -4.9], [0.004, 1.876, -4.895], [-1.623, 4.681, -4.895], [-3.247, 1.865, -4.9], [-4.858, 4.675, -2.929], [0.0, 1.87, -2.929], [-1.619, 4.675, -2.929], [-3.239, 1.87, -2.929], [-3.239, 0.0, -2.296], [-4.858, 2.805, -2.296], [0.0, 0.0, -2.296], [-1.619, 2.805, -2.296], [-3.239, 0.0, -0.316], [-4.858, 2.805, -0.316], [0.0, 0.0, -0.316], [-1.619, 2.805, -0.316], [-4.858, 4.675, 0.316], [0.0, 1.87, 0.316], [-1.619, 4.675, 0.316], [-3.239, 1.87, 0.316], [-4.858, 4.675, 2.296], [0.0, 1.87, 2.296], [-1.619, 4.675, 2.296], [-3.239, 1.87, 2.296], [-3.239, 0.0, 2.929], [-4.858, 2.805, 2.929], [0.0, 0.0, 2.929], [-1.619, 2.805, 2.929], [-3.246, -0.003, 4.91], [-4.861, 2.808, 4.914], [0.001, 0.003, 4.914], [-1.615, 2.802, 4.91], [-4.863, 4.674, 5.538], [0.002, 1.869, 5.538], [-1.622, 4.674, 5.515], [-3.239, 1.869, 5.515], [-3.232, 1.87, 7.498], [-1.63, 4.674, 7.498], [-6.471, 1.869, 7.532], [-4.869, 4.674, 7.532], [-0.025, 5.601, 8.122], [-4.838, 2.796, 8.124], [-3.238, 0.007, 8.119], [-1.626, 2.812, 8.12], [-3.253, 0.016, 10.097], [-1.613, 2.82, 10.097], [-0.06, 5.594, 10.124], [-4.805, 2.789, 10.126], [-4.897, 4.668, 10.696], [-6.448, 1.862, 10.7], [-1.673, 4.673, 10.826], [-3.193, 1.867, 10.828], [-4.474, 5.065, 13.084], [-0.374, 2.259, 13.092], [-2.168, 4.039, 13.358], [-2.684, 1.234, 13.36], [-5.937, 3.879, 14.944], [-5.387, 1.073, 14.946], [-1.254, 0.031, 14.991], [-3.591, 2.836, 14.994], [-2.689, 1.119, 16.822], [-2.156, 3.923, 16.825], [-0.254, 2.244, 16.822], [-4.589, 5.049, 16.822], [-5.408, 1.088, 18.708], [-1.315, 5.603, 18.667], [-3.526, 2.795, 18.668], [-5.913, 3.894, 18.706], [-2.687, 1.112, 20.497], [-2.154, 3.917, 20.491], [-0.236, 2.237, 20.609], [-4.602, 5.04, 20.606]]}, "structure_relaxed_in_r2scan": {"lattice_angstrom": [[0.0, 5.61, 0.0], [-6.478, 0.0, 0.0], [1.623, -0.779, 36.755]], "species": ["Ge", "Ge", "Pt", "Pt", "Pt", "Pt", "Ge", "Ge", "O", "O", "O", "O", "Zn", "Zn", "Zn", "Zn", "O", "O", "O", "O", "Zn", "Zn", "Zn", "Zn", "O", "O", "O", "O", "Zn", "Zn", "Zn", "Zn", "O", "O", "O", "O", "Zn", "Zn", "Zn", "Zn", "O", "O", "O", "O", "Zn", "Zn", "Zn", "Zn", "O", "O", "O", "O", "Zn", "Zn", "Zn", "Zn", "O", "O", "O", "O", "Zn", "Zn", "Zn", "Zn", "O", "O", "O", "O", "Zn", "Zn", "Zn", "Zn", "O", "O", "O", "O", "Zn", "Zn", "Zn", "Zn", "Ge", "Ge", "Pt", "Pt", "Pt", "Pt", "Ge", "Ge", "Pt", "Pt", "Ge", "Ge", "Pt", "Ge", "Ge", "Pt", "Pt", "Pt", "Ge", "Ge"], "cartesian_positions_angstrom": [[-5.151, 3.653, -14.578], [-2.945, 0.848, -14.578], [-1.108, 4.748, -14.312], [-0.51, 1.943, -14.312], [-3.832, 4.825, -12.907], [-4.264, 2.02, -12.907], [-6.039, 0.226, -12.683], [-2.057, 3.031, -12.684], [0.006, 0.06, -10.862], [-1.624, 2.865, -10.862], [-4.911, 2.781, -10.594], [-3.185, 5.586, -10.594], [-4.801, 4.641, -10.134], [-3.294, 1.836, -10.134], [-0.041, 1.915, -10.09], [-1.577, 4.72, -10.09], [-0.038, 1.86, -8.137], [-1.58, 4.665, -8.137], [-4.871, 4.689, -8.142], [-3.225, 1.884, -8.142], [-3.23, 5.611, -7.546], [-4.866, 2.806, -7.546], [-6.462, 5.613, -7.472], [-1.634, 2.808, -7.472], [-3.236, -0.002, -5.557], [-4.861, 2.803, -5.558], [0.004, 0.003, -5.51], [-1.623, 2.808, -5.51], [-4.847, 4.668, -4.908], [0.005, 1.878, -4.899], [-1.624, 4.683, -4.899], [-3.25, 1.864, -4.908], [-4.858, 4.675, -2.929], [0.0, 1.87, -2.929], [-1.619, 4.675, -2.929], [-3.239, 1.87, -2.929], [-3.239, 0.0, -2.296], [-4.858, 2.805, -2.296], [0.0, 0.0, -2.296], [-1.619, 2.805, -2.296], [-3.239, 0.0, -0.316], [-4.858, 2.805, -0.316], [0.0, 0.0, -0.316], [-1.619, 2.805, -0.316], [-4.858, 4.675, 0.316], [0.0, 1.87, 0.316], [-1.619, 4.675, 0.316], [-3.239, 1.87, 0.316], [-4.858, 4.675, 2.296], [0.0, 1.87, 2.296], [-1.619, 4.675, 2.296], [-3.239, 1.87, 2.296], [-3.239, 0.0, 2.929], [-4.858, 2.805, 2.929], [0.0, 0.0, 2.929], [-1.619, 2.805, 2.929], [-3.245, -0.009, 4.904], [-4.859, 2.802, 4.908], [0.002, -0.003, 4.908], [-1.612, 2.796, 4.904], [-4.862, 4.669, 5.549], [0.004, 1.864, 5.549], [-1.622, 4.669, 5.524], [-3.236, 1.864, 5.524], [-3.226, 1.86, 7.495], [-1.631, 4.664, 7.496], [-6.467, 1.859, 7.532], [-4.868, 4.664, 7.532], [-0.024, 5.59, 8.146], [-4.832, 2.785, 8.146], [-3.237, -0.002, 8.142], [-1.62, 2.803, 8.143], [-3.254, 0.006, 10.107], [-1.602, 2.811, 10.107], [-0.067, 5.571, 10.13], [-4.788, 2.766, 10.129], [-4.902, 4.648, 10.732], [-6.431, 1.843, 10.731], [-1.686, 4.659, 10.852], [-3.17, 1.854, 10.852], [-4.46, 5.054, 13.08], [-0.391, 2.25, 13.081], [-2.127, 4.033, 13.402], [-2.724, 1.228, 13.402], [-5.934, 3.917, 14.908], [-5.393, 1.112, 14.908], [-1.222, 0.069, 14.978], [-3.628, 2.874, 14.979], [-2.751, 1.133, 16.729], [-2.097, 3.938, 16.729], [-0.265, 2.226, 16.808], [-4.584, 5.032, 16.808], [-5.357, 1.137, 18.66], [-1.315, 5.664, 18.566], [-3.533, 2.859, 18.566], [-5.969, 3.942, 18.66], [-2.762, 1.125, 20.365], [-2.087, 3.93, 20.366], [-0.264, 2.217, 20.49], [-4.584, 5.022, 20.49]]}}, {"contact_face": "(100)", "contact_strains_percent": [5.8, 0.7], "area_angstrom2": 72.7, "formula": "Ge25O72Pt24Zn72", "electron_barrier_eV": 0.17, "hole_barrier_eV": 2.33, "interface_energy_J_per_m2": 1.42, "rough_electron_barrier_at_the_opposite_face_eV": 0.49, "k_mesh": [4, 2, 1], "largest_force_eV_per_angstrom": 0.027, "relaxation_settled": true, "thickest_mixed_layer_angstrom": 0.0, "contact_atoms": 49, "contact_atoms_over_3.6_angstrom_from_the_semiconductors": 29, "structure_from_the_learned_potential": {"lattice_angstrom": [[6.478, 0.0, 0.0], [0.0, 11.219, 0.0], [0.318, -4.949, 35.55]], "species": ["Ge", "Ge", "Ge", "Ge", "Ge", "Ge", "Pt", "Pt", "Pt", "Pt", "Pt", "Pt", "Ge", "Ge", "Ge", "Ge", "Ge", "Zn", "O", "O", "O", "O", "O", "O", "O", "Zn", "Zn", "O", "Zn", "Zn", "Zn", "Zn", "Zn", "O", "O", "O", "O", "O", "O", "O", "O", "Zn", "Zn", "Zn", "Zn", "Zn", "Zn", "Zn", "Zn", "O", "O", "O", "O", "O", "O", "O", "O", "Zn", "Zn", "Zn", "Zn", "Zn", "Zn", "Zn", "Zn", "O", "O", "O", "O", "O", "O", "O", "O", "Zn", "Zn", "Zn", "Zn", "Zn", "Zn", "Zn", "Zn", "O", "O", "O", "O", "O", "O", "O", "O", "Zn", "Zn", "Zn", "Zn", "Zn", "Zn", "Zn", "Zn", "O", "O", "O", "O", "O", "O", "O", "O", "Zn", "Zn", "Zn", "Zn", "Zn", "Zn", "Zn", "Zn", "O", "O", "O", "O", "O", "O", "O", "O", "Zn", "Zn", "Zn", "Zn", "Zn", "Zn", "Zn", "Zn", "Zn", "Zn", "O", "O", "O", "O", "O", "O", "O", "O", "Zn", "Zn", "Zn", "Zn", "Zn", "Zn", "Zn", "Zn", "O", "Zn", "O", "O", "O", "O", "O", "O", "O", "Zn", "Zn", "Zn", "Zn", "Zn", "Ge", "Ge", "Pt", "Pt", "Pt", "Pt", "Pt", "Pt", "Ge", "Ge", "Ge", "Ge", "Ge", "Ge", "Pt", "Pt", "Pt", "Pt", "Pt", "Pt", "Ge", "Ge", "Ge", "Ge", "Ge", "Ge", "Pt", "Pt", "Pt", "Pt", "Pt", "Pt"], "cartesian_positions_angstrom": [[3.49, 10.414, -15.594], [3.223, 6.598, -15.629], [3.134, 2.903, -15.298], [6.31, 4.876, -15.225], [0.181, 1.251, -14.898], [0.136, 8.592, -15.057], [1.231, 6.566, -13.985], [3.961, 4.899, -13.918], [1.102, 3.385, -13.821], [4.324, 1.021, -13.83], [1.528, 10.554, -13.834], [4.472, 8.817, -13.679], [5.259, 3.096, -12.818], [5.451, 6.577, -12.836], [5.838, 10.613, -12.682], [2.199, 8.408, -12.698], [2.56, 0.789, -12.218], [2.017, 5.036, -12.044], [1.805, 2.161, -11.252], [6.053, 5.933, -11.211], [6.27, 11.052, -10.869], [5.037, 2.887, -10.903], [1.67, 8.407, -10.882], [3.101, 0.024, -10.627], [3.046, 5.5, -10.574], [0.118, 1.803, -10.243], [4.795, 4.81, -10.173], [4.77, 8.374, -10.472], [1.474, 10.202, -10.054], [-0.028, 7.508, -10.104], [4.648, 10.182, -9.996], [3.237, 7.312, -10.024], [3.357, 2.144, -10.005], [0.032, 1.839, -8.299], [4.887, 4.687, -8.224], [1.577, 10.282, -8.139], [3.286, 1.91, -8.137], [0.03, 7.489, -8.158], [4.815, 10.318, -8.069], [3.216, 7.467, -8.065], [1.598, 4.638, -8.018], [4.857, 8.391, -7.521], [3.198, 5.542, -7.557], [0.041, 5.594, -7.532], [1.606, 2.83, -7.514], [4.948, 2.849, -7.526], [6.44, 0.026, -7.489], [3.19, 0.032, -7.486], [1.62, 8.396, -7.447], [-0.011, 0.009, -5.538], [3.224, 11.233, -5.531], [1.62, 2.776, -5.534], [6.468, 5.618, -5.534], [4.88, 2.805, -5.572], [3.252, 5.601, -5.54], [1.617, 8.426, -5.499], [4.86, 8.421, -5.541], [4.844, 10.279, -4.905], [1.608, 10.294, -4.89], [6.483, 1.873, -4.888], [4.861, 4.683, -4.905], [3.253, 1.887, -4.902], [1.62, 4.674, -4.932], [6.467, 7.473, -4.897], [3.247, 7.459, -4.91], [4.858, 10.284, -2.929], [1.619, 10.284, -2.929], [6.478, 1.87, -2.929], [4.858, 4.675, -2.929], [3.239, 1.87, -2.929], [1.619, 4.675, -2.929], [6.478, 7.48, -2.929], [3.239, 7.48, -2.929], [0.0, 0.0, -2.296], [3.239, 11.219, -2.296], [1.619, 2.805, -2.296], [6.478, 5.61, -2.296], [4.858, 2.805, -2.296], [3.239, 5.61, -2.296], [1.619, 8.415, -2.296], [4.858, 8.415, -2.296], [0.0, 0.0, -0.316], [3.239, 11.219, -0.316], [1.619, 2.805, -0.316], [6.478, 5.61, -0.316], [4.858, 2.805, -0.316], [3.239, 5.61, -0.316], [1.619, 8.415, -0.316], [4.858, 8.415, -0.316], [4.858, 10.284, 0.316], [1.619, 10.284, 0.316], [6.478, 1.87, 0.316], [4.858, 4.675, 0.316], [3.239, 1.87, 0.316], [1.619, 4.675, 0.316], [6.478, 7.48, 0.316], [3.239, 7.48, 0.316], [4.858, 10.284, 2.296], [1.619, 10.284, 2.296], [6.478, 1.87, 2.296], [4.858, 4.675, 2.296], [3.239, 1.87, 2.296], [1.619, 4.675, 2.296], [6.478, 7.48, 2.296], [3.239, 7.48, 2.296], [0.0, 0.0, 2.929], [3.239, 11.219, 2.929], [1.619, 2.805, 2.929], [6.478, 5.61, 2.929], [4.858, 2.805, 2.929], [3.239, 5.61, 2.929], [1.619, 8.415, 2.929], [4.858, 8.415, 2.929], [0.0, -0.01, 4.908], [3.223, 11.221, 4.924], [1.628, 2.824, 4.919], [6.477, 5.614, 4.909], [4.847, 2.803, 4.913], [3.236, 5.619, 4.908], [1.626, 8.404, 4.912], [4.858, 8.415, 4.903], [4.851, 10.276, 5.515], [1.608, 10.262, 5.539], [6.482, 1.867, 5.482], [4.853, 4.684, 5.508], [3.232, 1.869, 5.543], [1.62, 4.699, 5.542], [6.473, 7.485, 5.529], [3.248, 7.482, 5.547], [3.209, 11.165, 8.071], [1.582, 2.853, 8.076], [4.852, 4.68, 7.489], [0.017, 1.864, 7.464], [6.462, 7.498, 7.507], [4.843, 10.281, 7.496], [3.278, 7.482, 7.53], [1.618, 4.734, 7.538], [1.584, 10.224, 7.536], [3.227, 1.863, 7.558], [6.452, 0.007, 8.098], [6.434, 5.646, 8.138], [1.629, 8.331, 8.156], [3.272, 5.626, 8.176], [4.9, 2.819, 8.06], [4.875, 8.433, 8.2], [3.242, 1.877, 10.316], [1.442, 10.08, 10.587], [6.44, 0.019, 10.069], [1.56, 4.888, 10.651], [6.366, 5.67, 10.109], [4.913, 2.773, 10.044], [3.31, 5.631, 10.169], [4.9, 8.516, 10.173], [1.671, 8.216, 10.153], [1.604, 2.896, 10.075], [3.124, 11.172, 10.092], [3.39, 7.47, 10.921], [4.88, 4.61, 10.904], [4.849, 10.362, 10.884], [6.468, 7.479, 11.046], [6.468, 1.856, 10.886], [2.361, 3.517, 12.617], [2.333, 11.275, 12.619], [5.008, 7.426, 13.251], [1.062, 9.22, 13.202], [1.149, 5.56, 13.272], [4.719, 3.612, 13.33], [4.667, 11.241, 13.326], [0.767, 1.81, 13.311], [3.493, 9.143, 14.085], [3.56, 5.675, 14.124], [3.689, 1.846, 14.794], [0.322, 3.763, 14.903], [0.404, 7.345, 14.892], [0.232, 11.008, 14.813], [4.392, 10.983, 16.102], [4.574, 3.896, 16.138], [4.557, 7.132, 16.123], [1.787, 9.206, 16.017], [1.512, 1.685, 16.033], [1.865, 5.559, 16.113], [5.776, 9.119, 17.055], [5.653, 1.726, 17.153], [5.918, 5.527, 17.458], [2.414, 11.041, 17.721], [2.552, 3.6, 17.631], [2.635, 7.415, 17.737], [4.72, 10.827, 18.794], [4.887, 3.457, 18.905], [4.975, 7.495, 18.925], [1.113, 9.143, 18.803], [1.163, 1.783, 18.76], [1.453, 5.505, 18.929]]}, "structure_relaxed_in_r2scan": {"lattice_angstrom": [[6.478, 0.0, 0.0], [0.0, 11.219, 0.0], [0.303, -4.916, 35.499]], "species": ["Ge", "Ge", "Ge", "Ge", "Ge", "Ge", "Pt", "Pt", "Pt", "Pt", "Pt", "Pt", "Ge", "Ge", "Ge", "Ge", "Ge", "Zn", "O", "O", "O", "O", "O", "O", "O", "Zn", "Zn", "O", "Zn", "Zn", "Zn", "Zn", "Zn", "O", "O", "O", "O", "O", "O", "O", "O", "Zn", "Zn", "Zn", "Zn", "Zn", "Zn", "Zn", "Zn", "O", "O", "O", "O", "O", "O", "O", "O", "Zn", "Zn", "Zn", "Zn", "Zn", "Zn", "Zn", "Zn", "O", "O", "O", "O", "O", "O", "O", "O", "Zn", "Zn", "Zn", "Zn", "Zn", "Zn", "Zn", "Zn", "O", "O", "O", "O", "O", "O", "O", "O", "Zn", "Zn", "Zn", "Zn", "Zn", "Zn", "Zn", "Zn", "O", "O", "O", "O", "O", "O", "O", "O", "Zn", "Zn", "Zn", "Zn", "Zn", "Zn", "Zn", "Zn", "O", "O", "O", "O", "O", "O", "O", "O", "Zn", "Zn", "Zn", "Zn", "Zn", "Zn", "Zn", "Zn", "Zn", "Zn", "O", "O", "O", "O", "O", "O", "O", "O", "Zn", "Zn", "Zn", "Zn", "Zn", "Zn", "Zn", "Zn", "O", "Zn", "O", "O", "O", "O", "O", "O", "O", "Zn", "Zn", "Zn", "Zn", "Zn", "Ge", "Ge", "Pt", "Pt", "Pt", "Pt", "Pt", "Pt", "Ge", "Ge", "Ge", "Ge", "Ge", "Ge", "Pt", "Pt", "Pt", "Pt", "Pt", "Pt", "Ge", "Ge", "Ge", "Ge", "Ge", "Ge", "Pt", "Pt", "Pt", "Pt", "Pt", "Pt"], "cartesian_positions_angstrom": [[3.474, 10.414, -15.509], [3.235, 6.657, -15.524], [3.216, 2.933, -15.4], [6.386, 4.884, -15.222], [0.231, 1.235, -14.944], [0.179, 8.573, -14.98], [1.256, 6.557, -13.952], [4.018, 4.855, -13.913], [1.122, 3.363, -13.846], [4.348, 1.111, -13.834], [1.449, 10.53, -13.817], [4.485, 8.683, -13.651], [5.306, 3.11, -12.779], [5.489, 6.512, -12.794], [5.753, 10.607, -12.672], [2.202, 8.431, -12.666], [2.559, 0.778, -12.258], [2.155, 5.006, -12.085], [1.818, 2.154, -11.276], [6.013, 5.94, -11.145], [6.234, 11.066, -10.871], [5.05, 2.899, -10.883], [1.675, 8.425, -10.853], [3.088, 0.032, -10.646], [3.005, 5.491, -10.514], [0.136, 1.811, -10.259], [4.767, 4.806, -10.135], [4.777, 8.384, -10.323], [1.445, 10.232, -10.078], [-0.007, 7.518, -10.09], [4.627, 10.21, -9.985], [3.231, 7.315, -10.006], [3.371, 2.108, -10.039], [0.038, 1.838, -8.31], [4.877, 4.686, -8.192], [1.566, 10.289, -8.154], [3.289, 1.915, -8.16], [0.042, 7.482, -8.134], [4.802, 10.338, -8.049], [3.199, 7.457, -8.035], [1.582, 4.632, -7.985], [4.854, 8.393, -7.558], [3.182, 5.542, -7.54], [0.031, 5.601, -7.515], [1.61, 2.819, -7.517], [4.951, 2.842, -7.534], [6.434, 0.027, -7.489], [3.173, 0.041, -7.486], [1.618, 8.41, -7.44], [-0.014, 0.011, -5.534], [3.218, 11.237, -5.529], [1.622, 2.771, -5.53], [6.463, 5.619, -5.513], [4.881, 2.801, -5.574], [3.248, 5.598, -5.521], [1.615, 8.431, -5.486], [4.858, 8.422, -5.555], [4.839, 10.276, -4.916], [1.604, 10.299, -4.891], [6.484, 1.874, -4.889], [4.857, 4.68, -4.906], [3.256, 1.89, -4.904], [1.615, 4.672, -4.937], [6.462, 7.481, -4.903], [3.25, 7.465, -4.919], [4.858, 10.284, -2.929], [1.619, 10.284, -2.929], [6.478, 1.87, -2.929], [4.858, 4.675, -2.929], [3.239, 1.87, -2.929], [1.619, 4.675, -2.929], [6.478, 7.48, -2.929], [3.239, 7.48, -2.929], [0.0, 0.0, -2.296], [3.239, 11.219, -2.296], [1.619, 2.805, -2.296], [6.478, 5.61, -2.296], [4.858, 2.805, -2.296], [3.239, 5.61, -2.296], [1.619, 8.415, -2.296], [4.858, 8.415, -2.296], [0.0, 0.0, -0.316], [3.239, 11.219, -0.316], [1.619, 2.805, -0.316], [6.478, 5.61, -0.316], [4.858, 2.805, -0.316], [3.239, 5.61, -0.316], [1.619, 8.415, -0.316], [4.858, 8.415, -0.316], [4.858, 10.284, 0.316], [1.619, 10.284, 0.316], [6.478, 1.87, 0.316], [4.858, 4.675, 0.316], [3.239, 1.87, 0.316], [1.619, 4.675, 0.316], [6.478, 7.48, 0.316], [3.239, 7.48, 0.316], [4.858, 10.284, 2.296], [1.619, 10.284, 2.296], [6.478, 1.87, 2.296], [4.858, 4.675, 2.296], [3.239, 1.87, 2.296], [1.619, 4.675, 2.296], [6.478, 7.48, 2.296], [3.239, 7.48, 2.296], [0.0, 0.0, 2.929], [3.239, 11.219, 2.929], [1.619, 2.805, 2.929], [6.478, 5.61, 2.929], [4.858, 2.805, 2.929], [3.239, 5.61, 2.929], [1.619, 8.415, 2.929], [4.858, 8.415, 2.929], [-0.011, -0.02, 4.905], [3.215, 11.216, 4.92], [1.62, 2.816, 4.915], [6.465, 5.612, 4.902], [4.837, 2.795, 4.908], [3.233, 5.615, 4.902], [1.62, 8.398, 4.909], [4.852, 8.416, 4.9], [4.84, 10.275, 5.537], [1.601, 10.259, 5.545], [6.472, 1.859, 5.482], [4.847, 4.675, 5.516], [3.225, 1.861, 5.555], [1.612, 4.699, 5.531], [6.465, 7.483, 5.534], [3.246, 7.479, 5.55], [3.182, 11.155, 8.113], [1.556, 2.854, 8.055], [4.84, 4.659, 7.488], [-0.005, 1.843, 7.451], [6.448, 7.487, 7.504], [4.817, 10.275, 7.515], [3.275, 7.472, 7.524], [1.6, 4.734, 7.512], [1.569, 10.216, 7.532], [3.209, 1.848, 7.562], [6.44, -0.005, 8.128], [6.422, 5.634, 8.15], [1.622, 8.322, 8.156], [3.255, 5.61, 8.176], [4.889, 2.799, 8.089], [4.868, 8.423, 8.224], [3.171, 1.9, 10.32], [1.396, 10.022, 10.671], [6.432, -0.008, 10.087], [1.52, 4.854, 10.7], [6.342, 5.648, 10.113], [4.882, 2.734, 10.062], [3.282, 5.604, 10.151], [4.906, 8.496, 10.195], [1.671, 8.184, 10.131], [1.541, 2.908, 10.028], [3.093, 11.176, 10.137], [3.394, 7.438, 10.904], [4.847, 4.589, 10.903], [4.842, 10.352, 10.912], [6.48, 7.451, 11.052], [6.459, 1.845, 10.916], [2.5, 3.584, 12.602], [2.447, 11.226, 12.564], [5.069, 7.337, 13.27], [1.139, 9.185, 13.23], [1.194, 5.599, 13.285], [4.842, 3.667, 13.385], [4.742, 11.15, 13.38], [0.951, 1.806, 13.268], [3.569, 9.067, 14.07], [3.581, 5.672, 14.162], [3.744, 1.831, 14.66], [0.375, 3.762, 14.873], [0.434, 7.384, 14.92], [0.342, 11.047, 14.822], [4.511, 11.115, 16.137], [4.52, 3.889, 16.174], [4.534, 7.35, 16.149], [1.884, 9.205, 15.999], [1.634, 1.801, 16.025], [1.897, 5.59, 16.092], [5.851, 9.234, 17.113], [5.72, 1.845, 17.134], [5.95, 5.599, 17.265], [2.476, 11.142, 17.64], [2.593, 3.667, 17.703], [2.668, 7.406, 17.777], [4.768, 11.059, 18.793], [4.948, 3.5, 18.976], [5.065, 7.422, 18.912], [1.238, 9.222, 18.765], [1.181, 1.854, 18.75], [1.391, 5.511, 18.898]]}}], "notes_on_the_results": {"notes": ["at electron barriers under 0.37 eV the Fermi level is inside r²SCAN's own conduction band, whose electrons may hold the barrier up", "the search could add or remove atoms at the chemical potentials given, as if from a reservoir, and the interface energy includes what that gained; had the two crystals been their only source, with pure elements left over, the same cells would give 1.23 J/m², or less if those elements reacted in turn"]}, "run_times": ["structure search with the learned potential PET-MAD, 2 runs (100 to 193 atoms): 700 to 1,496 s each on 16 vCPUs (AMD EPYC).", "r²SCAN relaxation in our DFT code, 2 runs (100 to 193 atoms): 139 to 472 s each on 16 vCPUs (AMD EPYC).", "r²SCAN single point in our DFT code (100 atoms): 467 s on 16 vCPUs (Intel Xeon).", "r²SCAN single point in our DFT code (193 atoms): 167 s on 16 vCPUs (AMD EPYC)."]}